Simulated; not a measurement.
{"formula": "Cs2NbI2Br4", "space_group": "I4/mmm", "property": "Bader charges", "method": {"name": "r²SCAN+rVV10, with Bader's analysis of the density", "program": "our DFT code", "known_error": "In our tests on over 100 crystals, our DFT code's and VASP's mean charges of an element differed by 0.01 e in the median, and by about 0.3 e at most, in perchlorates, where our DFT code's match a calculation with all the electrons."}, "notes": ["A Bader charge is not an oxidation state: in a salt it's usually smaller, and in an alloy it also counts how the atoms share the space.", "Our own script averages the atoms' charges, and gives any maximum of the density on a bond between two like atoms of a non-metal or metalloid to those atoms.", "The values leave out spin–orbit coupling.", "The remaining notes are on the crystal's structure and ground state.", "Without a U, the gap in r²SCAN+rVV10 of a compound with moments on an open d shell can be several times too narrow.", "r²SCAN+rVV10 can choose the wrong magnetic order, or give one to a crystal that really has none."], "caution": "The crystal's structure or ground state is in some doubt; see the notes after the results.", "values": {"mean_charges_e": {"Cs": 0.85, "Nb": 1.88, "I": -0.55, "Br": -0.62}, "mean_basin_volumes_Å3": {"Cs": 38.0, "Nb": 13.9, "I": 46.1, "Br": 37.8}}, "structure": {"cell": {"a": 7.789, "c": 10.99}, "sites": [["Cs", "4d", 0, 0.5, 0.25], ["Nb", "2a", 0, 0, 0], ["I", "4e", 0, 0, 0.2569], ["Br", "8h", 0.2339, 0.2339, 0]], "relaxed_in": "r²SCAN+rVV10", "starting_structure": "a calculated one from the Alexandria database"}, "ground_state": {"method": "r²SCAN+rVV10", "program": "our DFT code", "energy_above_hull_meV_per_atom": 4, "magnetic_order": "ferromagnetic", "kind_of_order_is_decided_in_this_method": false}, "notes_on_the_results": {"notes": ["The remaining notes are on the crystal's structure and ground state.", "The magnetic order is undecided, since the lowest states are too close to rank with confidence.", "A distortion to a lower symmetry shifts atoms by up to 0.01 Å, which is averaged out in the structure that is given."]}, "run_times": {"this_property": ["Our DFT code, r²SCAN+rVV10 single point with Bader charges (9 atoms, 5×5×5 k-mesh, spin-polarised): 18 s on 16 vCPUs (Intel Xeon)."]}}